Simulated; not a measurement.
{"property": "adsorption energy beyond DFT", "adsorbate": "EtOH", "adsorbate_name": "ethanol", "adsorbate_formula": "C2H6O", "surface": "a free monolayer of MoS₂", "series": ["Adsorption of water and the alcohols, ROH, on a free monolayer of MoS₂, changing the group R", "Adsorption of ethyl compounds, EtX, on a free monolayer of MoS₂, changing the head group X", "Adsorption of EtOH on layered materials, changing the material"], "definition": "The energy of the slab with one adsorbate, less those of the relaxed clean slab and the free adsorbate, so that a negative one means binding. It has no zero-point, thermal or spin–orbit term.", "slab": "The sheet has the bulk crystal's lattice, and one atom is held so that it can't drift. Its cell has 32 S and 16 Mo, and one adsorbate on one side, which is 0.72 per nm².", "structures": "A value beyond DFT is from single points on r²SCAN+rVV10's lattice and structures, and not at its own minimum. The structure with the adsorbate is the lowest found in which it stays whole, from poses that learned potentials proposed. No atom of it is within bonding distance of the surface, and it has no ordinary hydrogen bond.", "methods": {"RPA": "Exact exchange and the RPA's correlation on PBEsol's orbitals, with PAW, cutoffs of 570 eV for the orbitals and 200 eV for the response, and the DFT code's own corrections for that cutoff and for the mesh. It takes the whole slab, without spin, in a cell 18 Å high, with the k-point (0.5, 0.5), and the free adsorbate in a box. rSE adds renormalised single excitations.", "the functionals": "Plane-wave PAW DFT, with a dipole correction and Gaussian smearing of 0.01 eV, extrapolated to none. r²SCAN+rVV10 relaxed the slabs at a cutoff of 570 eV with a shifted 2×2 mesh. rev-vdW-DF2, RPBE-D3, HSE06-D3 and ωB97M-V are self-consistent single points on those structures, at 510 eV (570 for ωB97M-V). D3 is the dftd3 library's, with zero damping for RPBE and Becke–Johnson damping for HSE06. The free adsorbate is in a box, at Γ, relaxed from a conformer that the learned potential OrbMol chose. The DFT code's cutoffs are the middle of a smooth edge, and its single points have its search for lower electronic states. The slab's runs have no spin, and that with the adsorbate was tested for a magnetic state."}, "known_errors": {"beyond DFT": "This sort of face and adsorbate is unchecked against measurements. In 76 adsorptions on covalent faces, mostly weak ones (with a median of 0.4 eV), correcting a cluster to CCSD(T) moved RPA+rSE by 0.03 eV (6%) on average, and the RPA alone lay 0.09 eV (17%) from the result. In tests of convergence alone, a finer mesh or a higher response cutoff moved the RPA by 0.01 eV (1%) on average.", "the functionals": "Against 9 measured energies of hydrocarbons, N₂ and CO on graphite or graphene, r²SCAN+rVV10 passed our check. It missed them by 0.01 eV on average (3% of their mean), and changes between like cases by 0.02 eV (7%). The other methods' errors in the energies were 6% in rev-vdW-DF2 and 6% in RPBE-D3. No other layered crystal was checked, so this case counts as unchecked. In 76 adsorptions of molecules on silicon and, less often, its oxide and nitride, mostly weak ones, the mean differences from our values corrected to CCSD(T) were 8% (0.05 eV) for r²SCAN+rVV10, 10% for rev-vdW-DF2, 12% for ωB97M-V, 15% for RPBE-D3 and 17% for HSE06-D3. In 70 random cases, two searches that were at least as thorough as this one differed by over 0.05 eV in five (by up to 1.2 eV, or about 50%), and in a sixth only one of them found a minimum with the molecule whole. So a lower structure is missed in a few per cent or more. In 25 cases, 1.3 to 2 times the area moved the energy by 0.02 eV on average (1%), and 0.19 at most. In 27 cases on nine crystalline faces, a slab half as thick again moved it by 0.01 eV on average (1%) and 0.08 at most, but on rutile TiO₂(110) the thickness moved it by up to 0.3 eV (12%)."}, "adsorption_energy_eV": {"RPA+rSE": -0.3, "RPA": -0.2, "r²SCAN+rVV10": -0.29, "rev-vdW-DF2": -0.28, "RPBE-D3": -0.3, "HSE06-D3": -0.35, "ωB97M-V": -0.33}, "agreement": "All the methods agree on the sign.", "parts_of_RPA+rSE_eV": {"without_correlation": 0.35, "RPA_correlation": -0.55, "single_excitations": -0.1}, "structure": {"about": "In Å, from the slab's nearest atom, with z along the outward normal.", "cell_ang": [[12.693, 0.0, 0.0], [-6.346, 10.992, 0.0], [0.0, 0.0, 24.0]], "adsorbate": ["C -1.29 -3.31 3.63", "C -0.72 -1.97 3.24", "O -1.80 -1.14 2.82", "H -1.81 -3.77 2.78", "H -2.01 -3.20 4.45", "H -0.50 -3.99 3.95", "H -0.19 -1.52 4.08", "H 0.01 -2.09 2.42", "H -1.44 -0.28 2.57"], "nearest_atoms_of_the_slab": ["S 0.00 0.00 0.00", "S 1.59 -2.75 0.00", "S -1.59 -2.75 -0.01", "S -3.18 0.00 0.00", "S -3.17 -5.49 0.00", "S 0.00 -5.49 0.00", "S -1.59 2.75 0.00", "Mo 0.00 -1.83 -1.56", "S -4.76 -2.75 0.00", "Mo -1.59 0.92 -1.56"]}, "run_times": ["the RPA on PBEsol's orbitals, in the DFT code (57 atoms): 56 s on one H100.", "the RPA on PBEsol's orbitals, in the DFT code (48 atoms): 45 s on one H200.", "the RPA on PBEsol's orbitals, for the free adsorbate, in the DFT code (9 atoms): 27 s on one H100."]}